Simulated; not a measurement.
{"formula": "ZnIrSbO6", "space_group": "P4_2nm", "property": "altermagnetism and spin splitting", "method": {"name": "r²SCAN", "program": "dft", "known_error": "Its classing of a given order agreed with a second analysis for all 137 antiferromagnets in our tests, so it is as sure as the calculated order and structure."}, "notes": ["The values leave out spin–orbit coupling.", "The remaining notes are on the crystal's structure and ground state.", "The magnetic orders were compared without spin–orbit coupling, which is strong on Ir, and can change which is lowest.", "r²SCAN can choose the wrong magnetic order, or give one to a crystal that really has none."], "caution": "The crystal's structure or ground state is in some doubt; see the notes after the results.", "structure": {"cell": {"a": 4.602, "c": 9.385}, "sites": [["Zn", "2a", 0, 0, 0], ["Ir", "2a", 0, 0, 0.3345], ["Sb", "2a", 0, 0, 0.6676], ["O", "4c", 0.1888, 0.1888, 0.4966], ["O", "4c", 0.195, 0.195, 0.1711], ["O", "4c", 0.2034, 0.2034, 0.8286]], "relaxed_in": "r²SCAN", "starting_structure": "a calculated one from the Alexandria database"}, "values": {"is_altermagnet": false, "largest_spin_moment_within_a_sphere_μB": 0.79, "best_other_order_less_best_altermagnet_meV_per_magnetic_atom": -17}, "ground_state": {"method": "r²SCAN", "program": "dft", "energy_above_hull_meV_per_atom": 34, "magnetic_order": "antiferromagnetic"}, "notes_on_the_results": {"notes": ["In the calculated order, spins are opposed in all of the Ir–Ir pairs at 4.60 Å and in half at 5.71 Å. The real crystal's pattern can be another.", "It isn't an altermagnet, since a translation takes one spin's atoms to the other's, which makes the two spins' bands the same at every k-point. Of the orders that were searched, the best altermagnet lies 17 meV per Ir higher. That compares the best order of each sort on the structure and k-points of the search's rougher runs, and so leaves out what each gains by relaxing.", "The remaining notes are on the crystal's structure and ground state.", "Without a U, the gap in r²SCAN of a compound with moments on an open d shell can be several times too narrow.", "By the formula's charges, its Ir has four 5d electrons, and in an octahedron spin–orbit coupling usually leaves such an ion with no moment (J = 0). So the real crystal may well have no moments on Ir, and no order of them. In our tests K₂OsBr₆ and Ba₂YIrO₆ kept their moments even with the coupling, though both are really non-magnetic (Warzanowski et al., doi:10.1103/PhysRevB.108.125120, 2023; and Hammerath et al., arXiv:1707.06027, 2017)."]}}